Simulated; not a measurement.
{"formula": "CaNiP2O7", "space_group": "P-1", "property": "refractive index and optical absorption", "method": {"name": "r²SCAN+U by independent particles, moved to HSE06's gap, without excitons, local fields, phonons or spin–orbit coupling", "program": "dft", "known_error": "We have no test on magnets, and in our tests on 54 other crystals with direct gaps over 1.2 eV, it missed the refractive index measured below the gap by 3% on average."}, "notes": ["In a magnet one shift for all transitions is crude, and those within an ion's own shell, which colour many such crystals, are missing.", "The onsets share the error of HSE06's gap. In our tests on 44 magnetic insulators of 3d metals, HSE06 missed the measured gap, mostly an edge of absorption, by 0.7 eV on average, and was usually too wide.", "The remaining notes are on the crystal's structure and ground state.", "In our tests on oxides of divalent Mn or Ni, the gap in r²SCAN with a U was mostly too narrow, by up to 1.8 eV.", "r²SCAN+U can choose the wrong magnetic order, or give one to a crystal that really has none."], "caution": "The crystal's structure or ground state is in some doubt; see the notes after the results.", "structure": {"cell": {"a": 6.498, "b": 6.474, "c": 6.453, "alpha": 80.73, "beta": 83.99, "gamma": 68.14}, "sites": [["Ca", "2i", 0.2562, 0.2799, 0.4102], ["Ni", "2i", 0.2179, 0.9071, 0.8596], ["P", "2i", 0.2396, 0.7896, 0.3663], ["P", "2i", 0.3409, 0.3603, 0.8889], ["O", "2i", 0.1259, 0.9612, 0.1814], ["O", "2i", 0.1092, 0.6504, 0.473], ["O", "2i", 0.1884, 0.596, 0.9135], ["O", "2i", 0.25, 0.2212, 0.783], ["O", "2i", 0.3156, 0.8988, 0.5229], ["O", "2i", 0.4522, 0.2296, 0.0914], ["O", "2i", 0.459, 0.6075, 0.2756]], "relaxed_in": "r²SCAN+U (U = 2.4 eV on Ni)", "starting_structure": "a calculated one from the Materials Project"}, "values": {"refractive_index_at_long_wavelengths": 1.69, "electronic_permittivity": 2.85, "refractive_index_at_589_nm": 1.7, "refractive_index_at_589_nm_by_polarisation": {"at 5° from a": 1.69, "along c": 1.7, "nearly perpendicular to the ac plane": 1.71}, "birefringence_at_long_wavelengths": 0.023, "birefringence_at_589_nm": 0.024, "abbe_number": 69, "onset_of_direct_absorption_at_1_per_μm_eV": 5.61, "onset_above_band_gap_eV": 0.11, "onset_of_direct_absorption_at_10_per_μm_eV": 6.81, "direct_absorption_at_589_nm_per_μm": 0, "efficiency_of_an_ideal_solar_cell_0.5_μm_thick_by_direct_absorption_percent": 0.0}, "ground_state": {"method": "r²SCAN+U", "program": "dft", "energy_above_hull_meV_per_atom": 6, "magnetic_order": "antiferromagnetic"}, "notes_on_the_results": {"notes": ["Every transition is moved up by 1.29 eV, which makes the least direct gap 5.52 eV, as in HSE06. The band gap in HSE06 is 5.50 eV, and without phonons nothing is absorbed between the two.", "The transition across r²SCAN+U's least direct gap is weak: its Kane energy 2|p|²/m is 0.01 eV, as a mean over polarisations. No transition at that point up to 3.0 eV higher has a mean Kane energy of 1 eV.", "Some polarisation reaches 1 per μm at 5.57 eV, and at 6.20 eV all of them do, a spread of 0.63 eV. The first polarisation lies at 28° from b and the last at 21° from a, 41° apart. In between, the strongest absorption falls back to 1.9 per μm, at 5.73 eV.", "Up to 13 eV, the mean ε₂, smoothed, has peaks of 0.62 at 7.0 eV and 3.3 at 12.4 eV.", "The remaining notes are on the crystal's structure and ground state.", "The crystal's relaxation moved far from the starting structure."]}, "run_times": {"this_property": ["HSE06 single point with band energies (44 atoms, 12 k-points, bands at 3 k-points, spin-polarised): 90 s on 16 vCPUs (AMD EPYC).", "r²SCAN+U single point with independent-particle optics, 2 runs (44 atoms, 90 k-points, spin-polarised): 3.0 min (1 k-point for the optics, 110 empty bands) and 37 min (155 empty bands) on 16 vCPUs (AMD EPYC).", "Together these used 11 vCPU-hours."]}}